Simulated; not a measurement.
{"formula": "Cr2CoPd9", "space_group": "P4/mmm", "property": "magnetocrystalline anisotropy and orbital moments", "method": {"name": "r²SCAN with spin–orbit coupling, in the projected form, by second variation, summed by tetrahedra", "program": "dft", "known_error": "On 20 ferromagnetic metals in our tests, given their measured structures and orders, it had the measured easy direction for 16 and the anisotropy constant within a factor of two for 10, but another order can reverse its sign. r²SCAN has no unique form for spins that can tilt. On 60 random magnets with small cells, in the DFT code but with smearing, older PAW data and coarser k-meshes, the spin–orbit part in its multicollinear form, which we trust less, differed from the projected form's by a median of 21%, and had the other sign for 6. In the projected form, second variation came within 10% of self-consistent runs for 56 of the 58 of those that had both."}, "notes": ["In the calculated order, spins are opposed in all of the Co–Co pairs at 3.87 Å and in all of the Cr–Cr pairs at 3.87 Å. The real crystal's pattern can be another.", "The anisotropy is for 0 K, and includes the dipolar energy. We haven't tested the orbital moments against measurements.", "The remaining notes are on the crystal's structure and ground state.", "r²SCAN puts the magnetic metals Cr, Fe and Co too low in energy beside many of their compounds, so one that has been made can seem unstable, most of all where that element is among its competing phases.", "r²SCAN can give a metal moments that are too large, or that the real one lacks, and can choose the wrong order."], "values": {"anisotropy_constant_MJ_per_m3": -0.31, "anisotropy_energy_meV_per_magnetic_atom": -0.11, "easy_plane_at_right_angles_to": "c", "direction_is_clear_of_the_k_point_error": true, "orbital_moments_μB": {"spins along c": {"Cr": 0.017, "Co": 0.099}, "spins along a": {"Cr": 0.018, "Co": 0.098}}}, "structure": {"cell": {"a": 3.867, "c": 11.703}, "sites": [["Cr", "2g", 0, 0, 0.3326], ["Co", "1a", 0, 0, 0], ["Pd", "1c", 0.5, 0.5, 0], ["Pd", "2e", 0, 0.5, 0.5], ["Pd", "2h", 0.5, 0.5, 0.3318], ["Pd", "4i", 0, 0.5, 0.1642]], "relaxed_in": "r²SCAN", "starting_structure": "a calculated one from the Alexandria database"}, "ground_state": {"method": "r²SCAN", "program": "dft", "energy_above_hull_meV_per_atom": 16, "magnetic_order": "antiferromagnetic"}, "notes_on_the_results": {"notes": ["Spin–orbit coupling is added to the collinear state by second variation. In r²SCAN the spin moments within atomic spheres are Cr ±3.41, Co ±2.37 μB. The magnetic atoms are taken to be those of Cr and Co.", "The spins lie in the plane at right angles to c. Along c they cost 0.114 meV per magnetic atom more, so K = −0.313 MJ/m³, to within about 0.058 from the k-points and how they are summed.", "In meV per magnetic atom, the energy along a less that along c is made of −0.091 from spin–orbit coupling in second variation with smearing, −0.042 from removing the smearing and +0.020 from the dipolar fields between the atoms (without a sample's shape). Half the change in each element's spin–orbit energy is Cr −0.003, Co −0.008, Pd −0.068. That splits what two elements cause together equally between them, and would add up to the first part if second order were exact.", "Orbital moments are means over a site's atoms, projected on orthogonalised (Löwdin) atomic orbitals, in second variation, and positive where parallel to the atom's spin.", "The dipolar part is summed over the spin density of the run without spin–orbit coupling. It leaves out each atom's field on itself, taking an atom to be all the points that lie nearest to it.", "In its projected form, r²SCAN sees the spin density only along the direction that is being tested, so a tilt of the spins away from that direction has no exchange field.", "The finest k-mesh has 1,176 points. The directions' energies are summed on it by tetrahedra, which have no smearing but converge more slowly with the k-mesh. The density, the spin and orbital moments and the elements' shares have a Gaussian smearing of 0.1 eV. The PAW data and the cutoff, of 561 eV, are the defaults of the DFT code."]}, "run_times": {"this_property": ["r²SCAN single point (24 atoms, 147 k-points, spin-polarised): 1.8 min on 8 vCPUs (Intel Xeon).", "NumPy and SciPy, dipolar sum over the spin density: 28 s on 8 vCPUs (Intel Xeon).", "r²SCAN single point with force-theorem magnetic anisotropy, continued from the converged state (24 atoms, 147 k-points, 1,176-point k-mesh for the non-self-consistent bands, spin-polarised): 19 min on 8 vCPUs (Intel Xeon).", "Together these used 2.9 vCPU-hours."]}}